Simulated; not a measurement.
{"formula": "HfRu", "space_group": "Pm-3m", "property": "phonon spectrum", "method": {"name": "harmonic phonons by finite displacements in r²SCAN", "program": "The DFT code for the forces and phonopy 4.13 for the interpolation, with our own scripts for the force constants and sums", "known_error": "In our tests on crystals that r²SCAN makes metals without moments, the entropy at 298 K was typically 2% from the measured one and at worst 13% too low (13 crystals), the highest optical frequency at Γ, without any longitudinal shift, typically 4% and at worst 14% (14), and the zone's boundary wasn't tested."}, "notes": ["The force constants are from frozen waves at 6 distinct wavevectors, on a superlattice that is at least 11 Å across.", "The electrons are smeared by 0.15 eV, which weakens any anomaly that comes from the Fermi surface.", "The sums over the modes are given whether or not the crystal survives to each temperature, and leave out anharmonicity, thermal expansion and the electrons' part.", "The k-points can move a metal's low modes far: in our tests a denser mesh raised one by half in one metal, and made a large imaginary one real in another.", "An instability that the Fermi surface causes between the calculated wavevectors could be missed, as could a weak one to a uniform strain.", "The Debye temperature is that of a Debye spectrum with the same mean frequency, and can lie far from the usual one, which rests on the sound waves.", "The dispersion's lines are in the reciprocal axes of the conventional cell, and run from Γ up to the wave that doubles the primitive cell. A point with * is interpolated, which is least sure for the lowest branches, and can make a real mode imaginary.", "The values leave out spin–orbit coupling."], "structure": {"cell": {"a": 3.231}, "sites": [["Hf", "1a", 0, 0, 0], ["Ru", "1b", 0.5, 0.5, 0.5]], "relaxed_in": "r²SCAN", "starting_structure": "a measured one from the Crystallography Open Database"}, "values": {"has_imaginary_modes": false, "highest_frequency_cm-1": 218, "optical_frequencies_at_gamma_cm-1": [169, 169, 169], "frequencies_at_zone_boundary_cm-1": {"X": [90, 90, 166, 166, 211, 211], "M": [103, 150, 150, 169, 209, 209], "R": [161, 161, 161, 214, 214, 214]}, "dispersion_cm-1": {"(ζ, 0, 0)": {"ζ = 0": [0, 0, 0, 169, 169, 169], "ζ = 1/8*": [33, 33, 70, 168, 168, 181], "ζ = 1/4*": [63, 63, 133, 167, 167, 205], "ζ = 3/8*": [83, 83, 166, 166, 182, 218], "ζ = 1/2": [90, 90, 166, 166, 211, 211]}, "(ζ, ζ, 0)": {"ζ = 0": [0, 0, 0, 169, 169, 169], "ζ = 1/8*": [46, 56, 91, 168, 175, 185], "ζ = 1/4": [82, 104, 152, 167, 188, 202], "ζ = 3/8*": [100, 138, 163, 167, 202, 205], "ζ = 1/2": [103, 150, 150, 169, 209, 209]}, "(ζ, ζ, ζ)": {"ζ = 0": [0, 0, 0, 169, 169, 169], "ζ = 1/8*": [65, 65, 104, 174, 174, 187], "ζ = 1/4*": [117, 117, 154, 188, 188, 197], "ζ = 3/8*": [150, 150, 154, 206, 206, 206], "ζ = 1/2": [161, 161, 161, 214, 214, 214]}}, "density_of_states": {"bin_width_cm-1": 20, "percent_of_modes": [0, 0, 1, 3, 8, 10, 8, 12, 23, 15, 20]}, "mean_frequency_cm-1": 159, "mean_frequency_by_element_cm-1": {"Hf": 135, "Ru": 182}, "debye_temperature_of_the_mean_frequency_K": 304, "widest_gap_cm-1": 0, "zero_point_energy_meV_per_atom": 29.5, "vibrational_free_energy_meV_per_atom": {"50 K": 29, "100 K": 26, "200 K": 7, "298 K": -22, "600 K": -156, "1000 K": -393}, "vibrational_entropy_J_per_K_mol_atoms": {"50 K": 2.5, "100 K": 10.5, "200 K": 24.2, "298 K": 33.4, "600 K": 50.3, "1000 K": 63.0}, "isochoric_heat_capacity_J_per_K_mol_atoms": {"50 K": 6.5, "100 K": 16.4, "200 K": 22.3, "298 K": 23.7, "600 K": 24.6, "1000 K": 24.8}, "isochoric_specific_heat_at_298_K_J_per_g_K": 0.169, "mean_on_site_force_constant_N_per_m": {"Hf": 207, "Ru": 203}, "rms_displacement_along_one_axis_at_298_K_Å": {"Hf": 0.057, "Ru": 0.055}, "rms_displacement_along_one_axis_at_0_K_Å": {"Hf": 0.028, "Ru": 0.031}}, "ground_state": {"method": "r²SCAN", "program": "dft", "energy_above_hull_meV_per_atom": 0, "magnetic_order": "none"}, "notes_on_the_results": {"notes": ["The zone's boundary is listed only where a wave doubles the cell. The softest mode there has 100% of its kinetic energy on Hf, and moves the atoms mostly across the wavevector. Hf moves furthest.", "The spectrum has no gap wider than 6 cm⁻¹."]}, "run_times": {"this_property": ["r²SCAN single point (2 atoms, 6,912 k-points): 4 s on 4 vCPUs (AMD EPYC).", "r²SCAN single point, 7 runs: from 17 s (2 atoms, 6,912 k-points) to 94 s (8 atoms, 1,728 k-points) on 16 vCPUs (AMD EPYC), summing to 5.3 min.", "phonopy, phonon spectrum and thermal properties from given force constants (2 atoms): 2 s on 4 vCPUs (AMD EPYC).", "phonopy, phonon density of states from given force constants (2 atoms): 2 s on 4 vCPUs (AMD EPYC).", "phonopy, phonon dispersion from given force constants (2 atoms): 2 s on 4 vCPUs (AMD EPYC).", "Together these used 86 vCPU-minutes."]}}